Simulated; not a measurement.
{"material": "amorphous Ta₆₉Zr₃₁ oxide", "family": "optical oxide films and glasses", "design": {"base": "Ta", "second": "Zr", "second_percent": 31, "third": null, "third_percent": 0, "fourth": null, "fourth_percent": 0}, "nominal_atomic_percent": {"O": 70.1, "Ta": 20.63, "Zr": 9.27}, "method": "One cell of this glass, which learned potentials quenched from the melt and DFT then relaxed. One cell's values scatter about the glass's. Springs kept the hot anions from pairing. So fast a quench leaves more disorder than a real glass has, and the composition may really crystallise or unmix. VASP then calculated the cells in r²SCAN+rVV10 at one k-point, without spin. A cell counts as relaxed if no force is over 0.15 eV/Å. A learned potential proposes how the ions follow a strain or a field, and directions in which it slides are pinned. That can leave one cell's modulus a fifth too high. The moduli are Voigt's averages, an upper bound. Neighbours are counted within 1.32 times the cation's usual distance to its three nearest anions, and their means are over the cations. The mean bond length averages each kind of bond's median. The formation energy is from the elements' crystals and molecules, whose runs had their own cutoff and k-meshes, with no correction. The electrons' responses are plain r²SCAN's. The spectrum is of independent electrons on a finer mesh, with the empty bands raised by HSE06's shift. Tauc's line is fitted where α is 30,000 to 200,000 per cm, and no gap is given where it ends well below the cells' lowest transitions. The index is at 633 nm, from ε∞ in a finite field, with that spectrum's dispersion.", "check_against_measurements": {"summary": "Against measurements on dense films and bulk glasses of oxides and oxynitrides, this method's mean error, and its root-mean-square error in a change, were: density 1% low and 5% (45 cases); Young's modulus 18% low and 21% (29 cases); index 1% high and 3% (34 cases); dielectric constant κ 3% low and 37% (76 cases); Tauc gap 13% low and 23% (31 cases, and 1 with no value). Over amorphous materials of all sorts, they were 1% high and 2% for 50 bond lengths, and 1% high and 13% for 53 coordination numbers. No formation energy or thermal conductivity was compared.", "properties": {"density": {"bar": "met", "least_change_taken_as_resolved": "12%"}, "Young's modulus": {"bar": "missed, with an error in a change of 21% (23% among films), against a bar of 11% and 64% for predicting no change", "least_change_taken_as_resolved": "26%"}, "refractive index": {"bar": "missed, with an error in a change of 4.1% among films, against a bar of 3.5% and 19% for predicting no change", "least_change_taken_as_resolved": "7%"}, "dielectric constant κ": {"bar": "missed, with an error in a change of 37% (45% among films), against a bar of 15% and 90% for predicting no change", "least_change_taken_as_resolved": "57%"}, "Tauc gap": {"bar": "missed, with an error in a change of 23%, against a bar of 9% and 39% for predicting no change", "least_change_taken_as_resolved": "26%"}, "mean bond length": {"bar": "missed, with an error in a change of 2.7% among films, against a bar of 2% and 22% for predicting no change", "least_change_taken_as_resolved": "4%"}, "mean coordination number": {"bar": "missed, with an error in a change of 13% (15% among films), against a bar of 10% and 69% for predicting no change", "least_change_taken_as_resolved": "17%"}}}, "known_limit": "In the comparison with measurements, five of nine films with much La or Zr had a calculated κ of 1.6 to 1.8 times the measured one, though two of LaLuO₃ had a third too little. So a rise in κ that comes from adding either may not be real.", "atoms_in_the_cell": {"O": 68, "Ta": 20, "Zr": 9}, "density_g_per_cm3": 6.777, "youngs_modulus_gpa": 100.027, "mean_coordination": 5.828, "mean_bond_length_angstrom": 2.012, "formation_energy_ev_per_atom": -3.187, "bulk_modulus_gpa": 83.959, "shear_modulus_gpa": 38.429, "failures": [], "structure_from_the_learned_potential": {"cubic_cell_side_angstrom": 11.079, "positions_angstrom": {"O": [[8.076, 9.236, 3.036], [6.973, 5.162, 7.563], [2.477, 5.914, 0.575], [4.49, 4.846, 1.958], [7.72, 1.813, 9.565], [10.246, 10.51, 0.178], [2.714, 0.496, 9.341], [3.362, 6.208, 6.77], [7.936, 4.486, 10.181], [4.886, 4.321, 6.25], [8.251, 5.359, 1.72], [4.308, 0.908, 2.484], [9.357, 6.662, 7.484], [8.748, 3.851, 5.512], [6.179, 9.542, 1.169], [5.182, 1.398, 10.881], [0.711, 8.839, 2.15], [2.552, 5.041, 4.273], [0.629, 4.543, 2.076], [6.574, 3.996, 3.611], [6.337, 6.796, 3.363], [8.862, 7.215, 4.849], [3.388, 8.711, 5.263], [3.685, 2.929, 7.915], [5.502, 1.275, 8.222], [4.575, 0.432, 5.792], [7.418, 9.741, 5.416], [3.435, 9.128, 2.189], [10.843, 5.105, 5.226], [6.321, 9.774, 7.744], [7.284, 0.891, 3.713], [4.966, 9.999, 9.89], [9.993, 9.971, 5.467], [8.888, 8.069, 0.761], [3.358, 2.576, 5.233], [0.543, 2.528, 4.071], [1.731, 10.816, 3.536], [0.033, 1.344, 7.105], [3.741, 9.348, 7.711], [2.293, 7.007, 2.733], [9.885, 2.875, 0.457], [1.189, 9.903, 6.767], [0.884, 1.424, 1.693], [9.31, 1.43, 5.112], [6.329, 6.627, 0.609], [9.731, 3.812, 7.887], [0.792, 7.806, 5.107], [8.659, 0.12, 7.697], [9.122, 2.983, 2.947], [5.994, 7.491, 5.953], [9.879, 10.893, 2.667], [6.636, 2.301, 5.944], [1.349, 3.807, 6.704], [7.574, 7.213, 9.583], [3.39, 3.125, 10.766], [1.829, 8.399, 8.948], [6.47, 3.462, 1.033], [5.504, 9.432, 3.961], [1.931, 9.985, 0.205], [9.838, 6.021, 9.952], [0.689, 6.808, 7.402], [3.694, 8.121, 10.805], [10.314, 9.365, 8.557], [0.579, 7.576, 10.999], [2.83, 3.087, 2.389], [7.866, 0.994, 1.014], [5.131, 6.96, 8.703], [7.602, 9.953, 10.164]], "Ta": [[4.941, 10.158, 2.384], [2.88, 4.456, 5.976], [10.786, 2.929, 2.159], [10.56, 10.641, 7.13], [4.91, 2.148, 6.52], [7.787, 2.748, 4.418], [8.35, 6.449, 0.109], [7.18, 0.037, 8.746], [0.496, 10.605, 1.408], [8.654, 5.13, 8.491], [7.309, 8.12, 4.375], [8.742, 10.869, 4.258], [3.158, 9.693, 9.582], [10.462, 6.704, 5.854], [5.404, 6.105, 7.1], [3.962, 1.87, 9.494], [8.01, 2.618, 0.102], [2.515, 5.091, 2.27], [6.395, 5.312, 2.203], [2.13, 7.81, 0.862]], "Zr": [[2.201, 8.17, 6.908], [2.298, 1.647, 3.697], [4.584, 2.666, 1.265], [5.918, 8.168, 10.246], [1.981, 8.828, 3.839], [5.151, 9.646, 6.143], [10.569, 3.03, 6.091], [10.934, 7.612, 9.108], [8.399, 10.095, 1.051]]}}, "structure_relaxed_by_dft": {"cubic_cell_side_angstrom": 11.064, "positions_angstrom": {"O": [[8.068, 9.227, 3.028], [6.942, 5.136, 7.575], [2.497, 5.914, 0.567], [4.485, 4.834, 1.953], [7.7, 1.801, 9.566], [10.232, 10.502, 0.174], [2.702, 0.51, 9.332], [3.365, 6.201, 6.778], [7.935, 4.465, 10.186], [4.888, 4.323, 6.217], [8.259, 5.353, 1.74], [4.287, 0.911, 2.488], [9.332, 6.653, 7.479], [8.737, 3.864, 5.497], [6.173, 9.49, 1.158], [5.166, 1.408, 10.864], [0.726, 8.826, 2.145], [2.555, 5.036, 4.268], [0.622, 4.555, 2.062], [6.553, 3.995, 3.616], [6.302, 6.794, 3.345], [8.85, 7.199, 4.82], [3.39, 8.681, 5.258], [3.675, 2.964, 7.887], [5.477, 1.287, 8.213], [4.568, 0.435, 5.77], [7.41, 9.728, 5.407], [3.437, 9.13, 2.178], [10.834, 5.1, 5.204], [6.309, 9.75, 7.73], [7.255, 0.886, 3.713], [4.972, 10.014, 9.879], [9.977, 9.951, 5.472], [8.906, 8.055, 0.756], [3.343, 2.579, 5.231], [0.532, 2.525, 4.051], [1.731, 10.795, 3.532], [0.021, 1.348, 7.119], [3.732, 9.344, 7.698], [2.299, 7.001, 2.722], [9.894, 2.843, 0.436], [1.193, 9.894, 6.78], [0.903, 1.431, 1.698], [9.304, 1.435, 5.088], [6.338, 6.596, 0.595], [9.702, 3.793, 7.885], [0.794, 7.795, 5.107], [8.625, 0.119, 7.682], [9.083, 2.976, 2.907], [6.0, 7.488, 5.936], [9.883, 10.868, 2.67], [6.639, 2.296, 5.941], [1.326, 3.81, 6.707], [7.589, 7.173, 9.563], [3.374, 3.145, 10.762], [1.836, 8.362, 8.954], [6.469, 3.463, 1.044], [5.497, 9.412, 3.955], [1.93, 9.972, 0.198], [9.843, 5.989, 9.944], [0.683, 6.789, 7.397], [3.708, 8.13, 10.785], [10.304, 9.367, 8.578], [0.565, 7.557, 11.007], [2.826, 3.09, 2.392], [7.843, 0.974, 1.024], [5.142, 6.989, 8.677], [7.589, 9.914, 10.146]], "Ta": [[4.949, 10.15, 2.372], [2.87, 4.445, 5.978], [10.776, 2.929, 2.158], [10.542, 10.628, 7.141], [4.907, 2.157, 6.503], [7.778, 2.747, 4.401], [8.371, 6.425, 0.122], [7.145, 0.034, 8.742], [0.498, 10.596, 1.415], [8.626, 5.122, 8.484], [7.291, 8.098, 4.359], [8.721, 10.85, 4.266], [3.163, 9.691, 9.559], [10.439, 6.696, 5.844], [5.391, 6.108, 7.082], [3.934, 1.898, 9.475], [8.011, 2.61, 0.117], [2.508, 5.084, 2.26], [6.385, 5.301, 2.19], [2.136, 7.811, 0.856]], "Zr": [[2.189, 8.147, 6.911], [2.297, 1.64, 3.694], [4.578, 2.664, 1.269], [5.936, 8.164, 10.227], [1.98, 8.803, 3.836], [5.13, 9.638, 6.123], [10.547, 3.035, 6.097], [10.924, 7.602, 9.118], [8.395, 10.074, 1.045]]}}, "run_times": ["melt and quench on the learned potential PET-MAD-S 1.6 (with VASP's single points, to correct its pressure), 6 runs (97 atoms): 3,259 to 3,653 s each on 4 vCPUs (Intel Xeon).", "r²SCAN+rVV10 relaxation in VASP, 6 runs (97 atoms): 296 to 1,214 s each on 16 vCPUs (AMD EPYC, Intel Xeon).", "r²SCAN response to a field in VASP, 4 runs (97 atoms): 1,213 to 2,815 s each on 16 vCPUs (AMD EPYC, Intel Xeon).", "r²SCAN+rVV10 force constants in VASP, 4 runs (97 atoms): 425 to 688 s each on 16 vCPUs (AMD EPYC).", "r²SCAN+rVV10 elastic constants in VASP, 5 runs (97 atoms): 738 to 1,542 s each on 16 vCPUs (AMD EPYC, Intel Xeon).", "HSE06 levels in VASP, 4 runs (97 atoms): 247 to 418 s each on 16 vCPUs (AMD EPYC, Intel Xeon).", "r²SCAN optical spectrum in VASP, 4 runs (97 atoms): 577 to 1,033 s each on 16 vCPUs (AMD EPYC, Intel Xeon).", "r²SCAN+rVV10 elastic constants in VASP, with no result: 1,366 s on 16 vCPUs (AMD EPYC)."]}